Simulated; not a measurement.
{"formula": "Mn2IrGa", "space_group": "P4/mmm", "property": "Bader charges", "method": {"name": "r²SCAN, with Bader's analysis of the density", "program": "our DFT code", "known_error": "In our tests on over 100 crystals, our DFT code's and VASP's mean charges of an element differed by 0.01 e in the median, and by about 0.3 e at most, in perchlorates, where our DFT code's match a calculation with all the electrons."}, "notes": ["A Bader charge is not an oxidation state: in a salt it's usually smaller, and in an alloy it also counts how the atoms share the space.", "Our own script averages the atoms' charges, and gives any maximum of the density on a bond between two like atoms of a non-metal or metalloid to those atoms.", "Electrons between the atoms, as in an electride, count as an atom's unless the density has a maximum there.", "The values leave out spin–orbit coupling.", "The remaining notes are on the crystal's structure and ground state.", "r²SCAN can give a metal moments that are too large, or that the real one lacks, and can choose the wrong order.", "r²SCAN's large moments on Mn made several metals' volumes over 5% too large in our tests."], "values": {"mean_charges_e": {"Mn": 0.61, "Ir": -1.41, "Ga": 0.2}, "mean_basin_volumes_Å3": {"Mn": 11.3, "Ir": 20.6, "Ga": 12.9}}, "structure": {"cell": {"a": 3.759, "c": 3.963}, "sites": [["Mn", "2e", 0, 0.5, 0.5], ["Ir", "1a", 0, 0, 0], ["Ga", "1c", 0.5, 0.5, 0]], "relaxed_in": "r²SCAN", "starting_structure": "a calculated one from the Alexandria database"}, "ground_state": {"method": "r²SCAN", "program": "our DFT code", "energy_above_hull_meV_per_atom": 0, "magnetic_order": "antiferromagnetic"}, "run_times": {"this_property": ["Our DFT code, r²SCAN single point with Bader charges (8 atoms, 784 k-points, spin-polarised): 51 s on 4 vCPUs (Intel Xeon)."]}}